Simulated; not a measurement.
{"formula": "Tl3UNp2S6", "space_group": "C2/m", "property": "effective masses", "method": {"name": "r²SCAN+rVV10 without spin–orbit coupling or phonons, as the bare bands' conductivity masses, averaged over each edge's carriers at 300 K", "program": "The DFT code and BoltzTraP2 26.3.1", "known_error": "We have no test on magnets or on f bands, whose masses depend strongly on the functional."}, "notes": ["A carrier's mass is the harmonic mean over directions.", "The distance to the next band is the least at one k-point, among the states within 0.1 eV of the edge.", "The masses are averaged over magnetic domains.", "A density-of-states mass is that of one band with both spins which would hold as many carriers.", "The moments are held in their order, which a real crystal may have lost at 300 K. Another order, even of nearly the same energy, can halve or double a heavy mass.", "In reality an actinide's 5f bands are much changed by spin–orbit coupling and by correlation, which are left out, so the figures for any edge that is made of them are only a rough guide.", "Coordinates of k are in the reciprocal axes of the conventional cell.", "The remaining notes are on the crystal's structure and ground state.", "A partly filled 5f shell has several states in r²SCAN, and a calculation can end in one that is up to 0.1 eV per atom above the lowest, with another gap and another ranking of the magnetic orders.", "The ground state's moments on uranium and neptunium are the spins alone, without the orbital moments that spin–orbit coupling brings. The real moments on uranium and neptunium, and their order, may be quite different, or they may vanish.", "r²SCAN+rVV10 can choose the wrong magnetic order, or give one to a crystal that really has none."], "caution": "Some of these results are doubtful; see the notes after them.", "structure": {"cell": {"a": 7.111, "b": 12.303, "c": 7.796, "beta": 107.62}, "sites": [["Tl", "2a", 0, 0, 0], ["Tl", "4g", 0, 0.3331, 0], ["U", "2d", 0, 0.5, 0.5], ["Np", "4h", 0, 0.1669, 0.5], ["S", "4i", 0.2366, 0, 0.7035], ["S", "8j", 0.2334, 0.3341, 0.7036]], "relaxed_in": "r²SCAN+rVV10", "starting_structure": "a calculated one from the Alexandria database"}, "values": {"electron_mass_mₑ": 1.6, "electron_masses_by_direction_mₑ": {"along a": 1.0, "along b": 1.4, "normal to the ab plane": 6.8}, "electron_density_of_states_mass_mₑ": 3.3, "effective_density_of_conduction_states_at_300_K_per_cm3": 1.5e+20, "conduction_bottom_at": "near k = (0.42, 0.78, −0.35)", "distance_to_the_next_conduction_band_of_its_spin_eV": 0.0, "distance_to_the_conduction_bottom_of_the_other_spin_eV": 0.26, "hole_mass_mₑ": 1.9, "hole_masses_by_direction_mₑ": {"along b": 1.3, "along a": 1.4, "normal to the ab plane": 15}, "hole_density_of_states_mass_mₑ": 3.7, "effective_density_of_valence_states_at_300_K_per_cm3": 1.8e+20, "valence_top_at": "Γ", "distance_to_the_next_valence_band_of_its_spin_eV": 0.02, "distance_to_the_valence_top_of_the_other_spin_eV": 1.74}, "ground_state": {"method": "r²SCAN+rVV10", "program": "dft", "energy_above_hull_meV_per_atom": 41, "magnetic_order": "ferromagnetic", "kind_of_order_is_decided_in_this_method": false}, "notes_on_the_results": {"notes": ["HSE06 puts the conduction bottom at zone-boundary point k = (0.5, 0.5, −0.5), so the electrons' masses may differ from these.", "HSE06 puts the valence top at zone-boundary point k = (0.5, 0.5, 0), so the holes' masses may differ from these.", "The gap of these bands, 0.44 eV, is well under HSE06's, 1.08, so their edges may be other states than the real ones, or have other shapes.", "The remaining notes are on the crystal's structure and ground state.", "The magnetic order is undecided, since an order that lay near or below parallel spins in rougher runs has no final run on this structure.", "A distortion to a lower symmetry shifts atoms by up to 0.02 Å, which is averaged out in the structure that is given.", "r²SCAN puts the filled 5f levels of uranium and neptunium too high and the empty ones too low, so the real gap may be much wider than r²SCAN's. The ground state leaves out spin–orbit coupling, which may narrow or close its gap."]}, "run_times": {"this_property": ["r²SCAN+rVV10 single point with band energies, 6 runs (12 atoms, 150 k-points, spin-polarised): from 10 min to 20 min (both of those: bands at 320 k-points) on 16 vCPUs, summing to 95 min.", "BoltzTraP2, band interpolation and Boltzmann transport (12 atoms, 11 bands, 618 irreducible k-points): 14 s on 4 vCPUs (AMD EPYC).", "Together these used 25 vCPU-hours."]}}